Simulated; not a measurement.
{"formula": "CaSc2Au4In", "space_group": "R-3m", "property": "orbital make-up of the electronic states", "method": {"name": "r²SCAN, with Löwdin's projections of the states", "program": "our DFT code", "known_error": "In our tests on 61 crystals, our DFT code and VASP agreed within 0.05 eV on a centre and 1 point on a share nine times in ten, but another choice of orbitals often changes a share by 10 to 60% of itself, and typically moves a centre by 0.1 eV, or by 0.3 for an early metal's d and 0.7 for a metal's p."}, "notes": ["Our DFT code projects the states on free atoms' orbitals, made orthogonal by Löwdin's method, and our own script averages over energy, so counts and shares are approximate.", "A shell's centre is the mean energy of the middle 80% of its filled states, over all its element's atoms, and its marks are the means around their 10% and 90% points. Its count includes its share of the bonds, so a formally empty shell has one too.", "Energies are from the Fermi level, and states are counted down to −12 eV, or −17 for Sc 3d, In 5s and In 5p. A shell may have gaps between its marks, so its centre is a mean and needn't be a level. Weight in a distant band can pull a mark far out, and the centre too.", "Densities of states are of both spins, and are converged to about 5%, except beside narrow peaks and in dips. Those at the Fermi level are averaged over about 0.1 eV, so beside a steep edge they take in its tail.", "The rest of the states lies in shells that aren't named, such as most elements' outer s, or in no orbital, as between the atoms. Most metals' empty p shells aren't projected on, so their neighbours' counts and shares take in part of that weight.", "The empty d shell of Ca is projected on for the shares, and not for the counts.", "The d shells of Ca and Sc are wide enough to take in part of the neighbours' states, so their weight in the filled states and at the Fermi level can be too high.", "These states are calculated without spin–orbit coupling, which would split Au 5d and In 5p."], "values": {"filled_shells": {"Sc 3d": {"electrons_per_atom": 1.9, "centre_eV": -2.34, "lower_mark_eV": -5.8, "upper_mark_eV": -0.3}, "Au 5d": {"electrons_per_atom": 9.7, "centre_eV": -5.01, "lower_mark_eV": -5.8, "upper_mark_eV": -4.0}, "In 5s": {"electrons_per_atom": 1.3, "centre_eV": -6.05, "lower_mark_eV": -8.7, "upper_mark_eV": -1.6}, "In 5p": {"electrons_per_atom": 2.8, "centre_eV": -3.33, "lower_mark_eV": -6.6, "upper_mark_eV": -0.5}}, "states_at_the_fermi_level_per_eV_per_atom": 0.36, "mean_states_per_eV_per_atom_in_ranges_from_the_fermi_level": {"−1.5 to 0 eV": 0.43, "−0.3 to 0 eV": 0.4, "0 to 0.3 eV": 0.35, "0 to 1.5 eV": 0.63}, "shares_at_the_fermi_level_percent": {"Sc 3d": 51, "In 5p": 13, "Au 5d": 8, "Ca 3d": 7, "In 5s": 1, "the rest": 20}, "states_at_the_fermi_level_per_eV_per_atom_of_its_element": {"Ca 3d": 0.2, "Sc 3d": 0.73, "Au 5d": 0.059, "In 5s": 0.024, "In 5p": 0.36}}, "structure": {"cell": {"a": 4.768, "c": 24.65}, "sites": [["Ca", "3a", 0, 0, 0], ["Sc", "6c", 0, 0, 0.2452], ["Au", "6c", 0, 0, 0.122], ["Au", "6c", 0, 0, 0.3829], ["In", "3b", 0, 0, 0.5]], "relaxed_in": "r²SCAN", "starting_structure": "a calculated one from the Alexandria database"}, "ground_state": {"method": "r²SCAN", "program": "our DFT code", "energy_above_hull_meV_per_atom": 106, "magnetic_order": "none"}, "notes_on_the_results": {"notes": ["Within 1.5 eV of the Fermi level the density of states, per eV and atom and averaged over about 0.1 eV, is highest (1.49) at the upper end of that range. Within 1.5 eV of the Fermi level it is lowest (0.24) at the lower end of that range."]}, "run_times": {"this_property": ["Our DFT code, r²SCAN single point with density of states, 2 runs (8 atoms, 9×9×9 k-mesh, 16×16×16 k-mesh for the density of states): 28 to 30 s each on 16 vCPUs (AMD EPYC).", "Of these, the runs added for the analysis of the shells (methods run: r²SCAN) used 8.0 vCPU-minutes.", "Of these, the runs added for the analysis of the Fermi level (methods run: r²SCAN) used 7.5 vCPU-minutes.", "A calculation may also rest on runs that weren't added for it."]}}